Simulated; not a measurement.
{"formula": "TiNb5Ir2", "space_group": "P-4m2", "property": "surface energy and work function", "of": {"face": "(1 0 0)", "terminations": ["Nb2Ir, with Nb at 1.29 Å beneath it as cut", "Nb, with TiNbIr at 1.28 Å beneath it as cut"]}, "method": {"name": "r²SCAN on a slab", "program": "dft", "known_error": "In our r²SCAN tests, work functions were 0.2 eV too low on average and up to 0.7 (37 faces of 16 crystals), and five elements' mean surface energies within 21% of measurement; compounds' are untested."}, "notes": ["The surface stress is rough: in our test on one face of a metal, it went from 0.8 to 1.9 N/m with the mesh and the thickness.", "The cut breaks 26.7 Nb–Nb (2.57 to 3.16 Å), 19.1 Nb–Ir (2.86 to 2.87 Å), 7.6 Ti–Nb (3.13 Å) and 3.8 Ti–Ir (2.87 Å) bonds per nm², for the two new faces together.", "The slab's two sides differ, so its energy and stress are their means, and any pair of numbers is in the order of the terminations.", "The slab is bare and stoichiometric. A learned potential (PET-OMat) chose its cut and starting positions, from which r²SCAN relaxed it, with its middle held. A reconstruction may have been missed, and no other thickness was tried.", "The values leave out spin–orbit coupling."], "structure": {"cell": {"a": 5.129, "c": 5.108}, "sites": [["Ti", "1a", 0, 0, 0], ["Nb", "1d", 0, 0, 0.5], ["Nb", "4k", 0.2494, 0.5, 0.2464], ["Ir", "2g", 0, 0.5, 0.7494]], "relaxed_in": "r²SCAN", "starting_structure": "a calculated one from the Open Quantum Materials Database", "slab": {"atoms": 24, "thickness_A": 15.4, "surface_cell": {"a": 5.11, "b": 5.13, "gamma": 90.0}}}, "values": {"mean_surface_energy_J_per_m2": 2.72, "work_function_eV": [4.42, 3.74], "mean_tensile_surface_stress_averaged_over_directions_N_per_m": 3.3, "outer_atoms_move_out_from_slab_middle_A": [{"Nb": -0.12, "Ir": -0.26}, {"Nb": -0.11}]}, "ground_state": {"method": "r²SCAN", "program": "dft", "energy_above_hull_meV_per_atom": 0, "magnetic_order": "none"}, "notes_on_the_results": {"notes": ["Another cut of this face gives 2.72 J/m², as the mean of its two sides."]}, "run_times": {"this_property": ["The learned potential PET-OMat, first guess at the structure, which DFT may not use (8 atoms): 11 s on 4 vCPUs (AMD EPYC).", "The learned potential PET-OMat, screening and relaxations of candidate slabs, 3 runs (at most 112 atoms): from 40 s (1 face) to 2.3 min (12 faces) on 16 vCPUs, summing to 3.7 min.", "r²SCAN relaxation in a fixed cell, 6 runs (cell with vacuum): from 43 s (48 atoms, 25 k-points, 6 steps) to 4.6 min (48 atoms, 24 k-points, 7 steps) on 16 vCPUs, summing to 12 min.", "r²SCAN single point, 8 runs: from 35 s (16 atoms, 832 k-points) to 2.6 min (24 atoms, 88 k-points, cell with vacuum) on 16 vCPUs, summing to 12 min.", "r²SCAN single point, 3 runs (8 atoms): from 37 s (1,573 k-points) to 60 s (1,584 k-points) on 4 vCPUs, summing to 2.6 min.", "Together these used 7.7 vCPU-hours.", "These runs were for 6 cuts of its faces together."]}}